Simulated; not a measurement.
{"formula": "Ba2RhNbO6", "space_group": "Fm-3m", "property": "relaxed structure and formation energy", "method": {"name": "r²SCAN", "program": "dft", "known_error": "On oxides and halides in our tests, it missed measured formation enthalpies by 0.07 eV per atom and volumes by 1% on average. Its competing phases and elements may have used one too. Put on one zero, their energies agreed within 0.13 meV per atom in nine of ten, but about one magnetic run in fifty ended in another state."}, "notes": ["A learned potential took the relaxation's first steps, and DFT finished it. No distortion of lower symmetry was looked for, except any that an order of spins or orbitals brings, so the crystal may be unstable against one.", "The hull is built from a list of measured and predicted phases of these elements, in the same method. Most of those were relaxed by a learned potential and then loosely by DFT, which in a few left the potential's cell as it was.", "In our tests the cohesive energies of 22 transition metals missed by 0.4 eV per atom on average, and a compound carries its elements' errors in proportion.", "The formation energy is relative to bcc Ba, fcc Rh, bcc Nb and O₂ molecules.", "The relaxed crystal is itself among the listed phases, one from the Materials Project.", "In our tests on compounds of Rh, Ir, Pd, Pt or Au with oxygen or a halogen, the gap in r²SCAN was typically 30 to 50% narrower than HSE06's, which may itself be too wide."], "structure": {"cell": {"a": 8.098}, "sites": [["Ba", "8c", 0.25, 0.25, 0.25], ["Rh", "4a", 0, 0, 0], ["Nb", "4b", 0.5, 0.5, 0.5], ["O", "24e", 0.254, 0, 0]], "relaxed_in": "r²SCAN", "before_relaxation": {"source": "a calculated one from the Alexandria database", "space_group": "Fm-3m", "cell": {"a": 8.207}, "sites": [["Ba", "8c", 0.25, 0.25, 0.25], ["Rh", "4a", 0, 0, 0], ["Nb", "4b", 0.5, 0.5, 0.5], ["O", "24e", 0.2535, 0, 0]]}}, "values": {"formation_energy_eV_per_atom": -2.674, "energy_above_hull_meV_per_atom": 12, "cohesive_energy_eV_per_atom": 5.97, "band_gap_eV": 1.37, "gap_is_direct": true, "least_direct_gap_eV": 1.37, "density_g_per_cm3": 7.08, "volume_Å3_per_atom": 13.28, "magnetic_order": "none", "dimensions_of_bonding": 3, "is_polar": false, "nearest_neighbours_Å": {"Nb–O": 1.99, "Rh–O": 2.06, "Ba–O": 2.86}, "neighbours": {"Ba": "12 O at 2.86 Å [BaO₁₂ cuboctahedron]", "Rh": "6 O at 2.06 Å [RhO₆ octahedron]", "Nb": "6 O at 1.99 Å [NbO₆ octahedron]", "O": "1 Nb at 1.99 Å, 1 Rh at 2.06 Å (Nb–O–Rh 180°) and 4 Ba at 2.86 Å"}, "shortest_distances_of_other_pairs_Å": {"Ba–Rh": 3.51, "Ba–Nb": 3.51}, "lowest_mixture_of_other_formulas": [{"formula": "Ba4Rh3NbO12", "space_group": "R-3m", "share_of_atoms": 0.545, "formation_energy_eV_per_atom": -2.293, "structure_is_by_analogy": true}, {"formula": "Ba5Nb4O15", "space_group": "P-3m1", "share_of_atoms": 0.436, "formation_energy_eV_per_atom": -3.21, "structure_is_from": "the Materials Project"}, {"formula": "Rh", "share_of_atoms": 0.018}], "energy_above_that_mixture_meV_per_atom": -23}, "notes_on_the_results": {"notes": ["Through its 12 O, Ba shares faces with 6 Ba, 4 Rh and 4 Nb, and corners with 12 Ba. Through its 6 O, Rh shares faces with 8 Ba, and corners with 6 Nb. Through its 6 O, Nb shares faces with 8 Ba, and corners with 6 Rh.", "The crystal lies 12 meV per atom above another structure of this formula, one built by analogy with a form of Ba₂CrNbO₆, in space group P6_3/mmc. That structure has a formation energy of −2.687 eV per atom and 13.7 Å³ per atom, and is listed with 40 atoms in its primitive cell. On its own mesh of k-points, that structure's gap is 2.0 eV in r²SCAN.", "No moments survive from a start with parallel spins.", "The band gap is direct, at X. The conduction bands are as low at Γ, to within 0.01 eV."]}, "run_times": {"relaxation_and_ground_state": ["The learned potential PET-MAD, first guess at the structure, which DFT may not use (10 atoms): 12 s on 4 vCPUs (Intel Xeon).", "r²SCAN single point, 2 runs (10 atoms): 7 s (4×4×4 k-mesh, spin-polarised) and 7 s (7×7×7 k-mesh) on 4 vCPUs (AMD EPYC).", "r²SCAN relaxation (10 atoms, 4×4×4 k-mesh, 4 steps): 8 s on 4 vCPUs (AMD EPYC).", "r²SCAN single point with band energies, 2 runs (10 atoms, 4×4×4 k-mesh): 7 s (bands at 12 k-points) and 8 s (bands at 33 k-points) on 4 vCPUs (AMD EPYC).", "Together these used 3.3 vCPU-minutes."]}}